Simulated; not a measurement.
{"formula": "Na2TiOS2", "space_group": "P2_1/c", "property": "electric field gradients and quadrupole couplings", "method": {"name": "r²SCAN", "program": "dft", "known_error": "In our tests on 74 crystals, 83 quadrupole couplings of various elements lay typically 10% from the measured ones, and within 25% four times in five, though small ones can be far off."}, "notes": ["The gradients are for atoms at rest. Vzz is the tensor's principal value of largest size. A coupling is the size of eQVzz/h, for the isotope's tabulated quadrupole moment Q (Stone, IAEA, INDC(NDS)-0833, 2021). A site's number counts its element's sites in the structure's order.", "The remaining notes are on the crystal's structure and ground state.", "The gap in r²SCAN is typically 20 to 30% too narrow, by our tests."], "caution": "Some of these results are doubtful; see the notes after them.", "structure": {"cell": {"a": 6.862, "b": 13.588, "c": 5.739, "beta": 113.26}, "sites": [["Na", "4e", 0.1041, 0.1384, 0.0448], ["Na", "4e", 0.2866, 0.5573, 0.1483], ["Ti", "4e", 0.4776, 0.1835, 0.6592], ["O", "4e", 0.4819, 0.7074, 0.1366], ["S", "4e", 0.1372, 0.1434, 0.5574], ["S", "4e", 0.3088, 0.5583, 0.6486]], "relaxed_in": "r²SCAN", "starting_structure": "a calculated one from the Materials Project"}, "values": {"sites": {"Na1": {"Vzz_1e21_V_per_m2": 0.48, "asymmetry": 0.98, "isotope": "23Na", "quadrupole_coupling_size_MHz": 1.2, "highest_NQR_line_MHz": 0.69}, "Na2": {"Vzz_1e21_V_per_m2": 0.39, "asymmetry": 0.54, "Vzz_axis": "at 78° to its shortest bond (to O)", "isotope": "23Na", "quadrupole_coupling_size_MHz": 0.975, "highest_NQR_line_MHz": 0.51}, "Ti": {"Vzz_1e21_V_per_m2": -2.78, "asymmetry": 0.47, "isotope": "49Ti", "quadrupole_coupling_size_MHz": 16.6, "highest_NQR_line_MHz": 3.47}, "O": {"Vzz_1e21_V_per_m2": 0.79, "asymmetry": 0.94, "isotope": "17O", "quadrupole_coupling_size_MHz": 0.491, "highest_NQR_line_MHz": 0.131}, "S1": {"Vzz_1e21_V_per_m2": 1.14, "asymmetry": 0.73, "isotope": "33S", "quadrupole_coupling_size_MHz": 1.91, "highest_NQR_line_MHz": 1.04}, "S2": {"Vzz_1e21_V_per_m2": 0.86, "asymmetry": 0.77, "isotope": "33S", "quadrupole_coupling_size_MHz": 1.45, "highest_NQR_line_MHz": 0.794}}}, "ground_state": {"method": "r²SCAN", "program": "dft", "energy_above_hull_meV_per_atom": 0, "magnetic_order": "none"}, "notes_on_the_results": {"notes": ["Where the asymmetry is near 1, Vzz's sign and axis say little."]}, "run_times": {"this_property": ["r²SCAN single point with electric field gradients (24 atoms, 84 k-points): 11 s on 16 vCPUs (AMD EPYC)."]}}